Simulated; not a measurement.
{"formula": "Cs2Yb2BiP", "space_group": "P4mm", "property": "effective masses", "method": {"name": "r²SCAN+rVV10 without spin–orbit coupling or phonons, as the bare bands' conductivity masses, averaged over each edge's carriers at 300 K", "program": "The DFT code and BoltzTraP2 26.3.1", "known_error": "Our tests don't cover masses that fail their checks, or that are from a gap under 0.1 eV."}, "notes": ["Values are capped at 50 mₑ. A heavier mass is only rough, and the interpolation's noise can make it far too light.", "The remaining notes are on the crystal's structure and ground state.", "r²SCAN binds trivalent Yb too weakly, by about 0.6 eV for each Yb atom beyond its usual error, and divalent YbCl₂ by 0.4, in our tests against measurement.", "r²SCAN puts ytterbium's filled 4f states too high, so the real gap may be much wider than r²SCAN's."], "caution": "Some of these results are doubtful; see the notes after them.", "values": {"electron_mass_mₑ": null, "hole_mass_mₑ": null}, "structure": {"cell": {"a": 5.16, "c": 8.598}, "sites": [["Cs", "1a", 0, 0, 0], ["Cs", "1b", 0.5, 0.5, 0.2554], ["Yb", "2c", 0.5, 0, 0.6553], ["Bi", "1a", 0, 0, 0.4414], ["P", "1b", 0.5, 0.5, 0.8012]], "relaxed_in": "r²SCAN+rVV10", "starting_structure": "a calculated one from the Open Quantum Materials Database"}, "ground_state": {"method": "r²SCAN+rVV10", "program": "dft", "energy_above_hull_meV_per_atom": 111, "magnetic_order": "none"}, "notes_on_the_results": {"notes": ["Carrier masses, by BoltzTraP2 on the DFT code's bands in r²SCAN+rVV10 without spin–orbit coupling, whose gap is 0.10 eV. They are averaged over the carriers in all of a band edge's valleys at 300 K, with one relaxation time. Below, k is in the reciprocal axes of the conventional cell. The figures in these notes are only a guide, and aren't given as values.", "Electrons, whose edge lies at Γ: 0.34 mₑ in the ab plane and 0.83 along c, with a harmonic mean of 0.43. Their density-of-states mass, with all bands and valleys, is 0.44 mₑ. At the edge's own wavevector, the next band lies 0.21 eV higher. Among the states within 0.1 eV of the edge, that vertical distance is no smaller.", "Holes, whose edge lies at a point near k = (0.31, 0.31, 0.5): 92 mₑ in the ab plane and 670 along c, with a harmonic mean of 130. Their density-of-states mass, with all bands and valleys, is 75 mₑ. At the edge's own wavevector, the next band lies 0.02 eV lower. Among the states within 0.1 eV of the edge, that vertical distance falls to zero.", "The interpolation failed our checks on a uniform k-mesh of 216 points, so these masses are from one of 640, with any finer points near the band edges.", "With a gap under 0.1 eV the masses are unsure, since a slight error in the levels could close it, or change a light mass greatly.", "A check of the slopes at some points suggests that the interpolation makes the holes about 8% too heavy.", "r²SCAN+rVV10 puts ytterbium's filled 4f states too high, so the holes here may be theirs where a real crystal's aren't.", "The remaining notes are on the crystal's structure and ground state.", "Spin–orbit coupling takes the ground state's density of states at the Fermi level from 0.00 to 10.47 per eV per atom."]}, "run_times": {"this_property": ["r²SCAN+rVV10 single point with band energies, 7 runs (6 atoms, 192 k-points): from 22 s (bands at 1 k-point) to 42 s (bands at 75 k-points) on 4 vCPUs, summing to 3.7 min.", "r²SCAN+rVV10 single point with band energies, 7 runs (6 atoms, 192 k-points): from 10 s (bands at 163 k-points) to 31 s (bands at 320 k-points) on 16 vCPUs, summing to 2.4 min.", "BoltzTraP2, band interpolation and Boltzmann transport, 2 runs (6 atoms, 16 bands): 15 s (174 irreducible k-points) and 37 s (459 irreducible k-points) on 4 vCPUs (AMD EPYC).", "Together these used 57 vCPU-minutes."]}}